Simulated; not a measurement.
{"formula": "BiSBr", "space_group": "Pnma", "property": "refractive index and optical absorption", "method": {"name": "r²SCAN with spin–orbit coupling, by independent particles, with the shift that would give HSE06's gap without the coupling, and without excitons, local fields or phonons", "program": "dft", "known_error": "In our tests it missed 15 measured gaps of compounds of Tl, Pb or Bi by 0.4 eV on average, mostly too low, and eight refractive indices were 4% too high."}, "notes": ["Each transition is smeared by 0.1 eV, which limits how well an onset is placed.", "The remaining notes are on the crystal's structure and ground state.", "A crystal with this formula and space group has been made, but this one began from another, predicted structure, and needn't have the same arrangement of atoms.", "Without spin–orbit coupling, the gap in r²SCAN+rVV10 of a compound of Pb, Bi or Po can be far wider than the real one, as it is in PbTe and Bi₂Te₃.", "With spin–orbit coupling a gap in r²SCAN+rVV10 is usually too narrow, so it needn't be nearer the real one than the gap without."], "caution": "Some of these results are doubtful; see the notes after them.", "values": {"refractive_index_at_long_wavelengths": 2.83, "electronic_permittivity": 7.98, "refractive_index_at_589_nm": 3.39, "refractive_index_at_589_nm_by_polarisation": {"along a": 3.34, "along b": 3.51, "along c": 3.32}, "birefringence_at_long_wavelengths": 0.158, "birefringence_at_589_nm": 0.196, "abbe_number": null, "onset_of_direct_absorption_at_1_per_μm_eV": 2.06, "onset_above_band_gap_eV": 0.12, "onset_of_direct_absorption_at_10_per_μm_eV": 2.45, "direct_absorption_at_589_nm_per_μm": 1.9, "efficiency_of_an_ideal_solar_cell_0.5_μm_thick_by_direct_absorption_percent": 20.6}, "structure": {"cell": {"a": 10.995, "b": 4.104, "c": 7.745}, "sites": [["Bi", "4c", 0.1399, 0.25, 0.0953], ["S", "4c", 0.3996, 0.25, 0.3702], ["Br", "4c", 0.3838, 0.25, 0.8812]], "relaxed_in": "r²SCAN+rVV10", "starting_structure": "a calculated one from the Open Quantum Materials Database"}, "ground_state": {"method": "r²SCAN+rVV10", "program": "dft", "energy_above_hull_meV_per_atom": 16, "magnetic_order": "none"}, "notes_on_the_results": {"notes": ["Every transition is moved up by 0.41 eV, which without the coupling would make the least direct gap 2.67 eV, as in HSE06. The coupling narrows r²SCAN's least direct gap by 0.71 eV, to 1.55 eV, which the shift makes 1.96 eV. It narrows r²SCAN's band gap by 0.70 eV, and the same change turns the 2.63 eV in HSE06 into 1.93 eV.", "The polarisations' onsets lie close together: their spread, from where one reaches 1 per μm to where all do, is 0.02 eV.", "Up to 9 eV, the mean ε₂, smoothed by 0.1 eV, has a peak of 12 at 4.1 eV.", "Light of 589 nm lies above the direct gap, so the index there is the real part of a complex one, which we haven't tested and which can change fast with the wavelength. The mean index rises by 0.3033 from 656 to 486 nm, for an Abbe number of 7.9, which doesn't count, since the crystal absorbs at or near those wavelengths.", "Sunlight (AM1.5G) offers 16.2 mA/cm² above the band gap of 1.93 eV, of which a film 500 nm thick on a mirror, with no reflection at its front, absorbs 13.8. With only the radiative loss of a perfect absorber with that gap, a film's efficiency would be 20.6%.", "Without the coupling, by the same functional and shift, absorption would reach 1 per μm at 2.73 eV, which is 0.10 eV above its band gap of 2.63 eV; the spread between polarisations would be 0.26 eV; the index at 589 nm would be 2.96; a film's efficiency would be 8.0%.", "The remaining notes are on the crystal's structure and ground state.", "The crystal's relaxation moved far from the starting structure.", "The crystal lies 16 meV per atom above another structure of this formula, one from the Materials Project in space group Pnma too but with its atoms arranged differently."]}, "run_times": {"this_property": ["r²SCAN single point, 2 runs (12 atoms): 10 s (36 k-points) and 21 s (120 k-points) on 4 vCPUs (Intel Xeon).", "r²SCAN single point with band energies (12 atoms, 36 k-points, bands at 68 k-points): 8 s on 16 vCPUs (Intel Xeon).", "r²SCAN single point with band energies, 3 runs (12 atoms, 36 k-points): from 12 s (bands at 22 k-points) to 29 s (bands at 48 k-points) on 4 vCPUs (Intel Xeon), summing to 57 s.", "HSE06 single point with band energies (12 atoms, 32 k-points, bands at 5 k-points): 26 s on 16 vCPUs (Intel Xeon).", "r²SCAN+SOC single point with band energies (12 atoms, 36 k-points, with a search for the band edges over many further k-points): 28 s on 16 vCPUs (Intel Xeon).", "r²SCAN+SOC single point with independent-particle optics (12 atoms, 72 k-points, 1,944-point k-mesh for the optics, 236 bands): 12 min on 16 vCPUs (Intel Xeon).", "r²SCAN single point with independent-particle optics (12 atoms, 72 k-points, 1,944-point k-mesh for the optics, 118 bands): 1.9 min on 16 vCPUs (Intel Xeon).", "r²SCAN single point with independent-particle optics (12 atoms, 48 k-points, 24-point k-mesh for the optics, 118 bands, k·p interpolation between the k-points): 78 s on 4 vCPUs (Intel Xeon).", "Together these used 4.1 vCPU-hours."]}}